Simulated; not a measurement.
{"formula": "Mg3AgAu2", "space_group": "P-3m1", "property": "optical response and colour of a metal", "method": {"name": "r²SCAN", "program": "dft", "known_error": "In our tests on 21 metals, its reflectance near 633 nm missed the measured one by 4 percentage points in the median, but by 19 to 28 in copper, TiN and AuAl₂, and in an earlier test by 38 in VN."}, "notes": ["The spectrum is that of independent particles, without local fields or spin–orbit coupling. The free electrons' damping isn't calculated, but taken as 0.1 eV. The transitions between bands are smeared by 0.1 eV, and their lifetimes, which would smooth peaks and dips, are left out.", "A reflectance is a flat surface's at normal incidence, and the colour is that of its mirror reflection in daylight. They and ε are means over polarisations. The film is free-standing and has that mean ε, and the sunlight is AM1.5G. The sphere is far smaller than the wavelength, and a value for a range is a mean over photon energy. The dip is the lowest clear local minimum from 390 to 750 nm, and its place is only rough.", "r²SCAN puts the filled d bands of Au too high, so any transitions from them begin too low, in a true metal by some tenths of an eV.", "The lowest plasmon is taken as the first energy at which ε₁ rises through zero with an ε₂ under 2, or under 5 if that zero is sharp. The strongest peak of energy loss can lie far higher."], "structure": {"cell": {"a": 4.642, "c": 11.333}, "sites": [["Mg", "2c", 0, 0, 0.2473], ["Mg", "2d", "1/3", "2/3", 0.0789], ["Mg", "2d", "1/3", "2/3", 0.5807], ["Ag", "2d", "1/3", "2/3", 0.3305], ["Au", "1a", 0, 0, 0], ["Au", "1b", 0, 0, 0.5], ["Au", "2d", "1/3", "2/3", 0.8258]], "relaxed_in": "r²SCAN", "starting_structure": "a calculated one from the Alexandria database"}, "values": {"unscreened_plasma_energy_of_free_electrons_eV": 7.86, "least_unscreened_plasma_energy_over_polarisations_eV": 7.61, "polarisation_of_plasmon_and_onset": "none, as they are those of the mean ε", "lowest_plasmon_eV": 7.81, "interband_onset_eV": null, "reflectance_percent": {"450 nm": 85, "550 nm": 85, "633 nm": 82, "650 nm": 81}, "permittivity_at_633_nm": {"ε1": -27, "ε2": 19}, "dip_in_reflectance": {"wavelength_nm": 740, "reflectance_percent": 78}, "interband_ε2": {"0.5 eV": 50, "0.75 eV": 25, "1 eV": 23, "1.25 eV": 25, "1.5 eV": 24, "2 eV": 16, "3 eV": 3.0, "5 eV": 3.1}, "plasmonic_quality_−ε1/ε2_at_633_nm": 1.5, "colour_CIELAB": {"L*": 94, "a*": -1, "b*": -1, "C*": 1}, "sunlight_absorbed_by_an_opaque_piece_percent": 16, "daylight_through_a_10_nm_film_percent": 22, "width_of_hyperbolic_range_eV": 0.0, "absorption_of_a_small_sphere_in_water_um2_per_um3": {"400 to 700 nm": 8.4, "700 to 1350 nm": 2.5}, "mean_interband_ε2_from_800_to_2500_nm": 27}, "ground_state": {"method": "r²SCAN", "program": "dft", "energy_above_hull_meV_per_atom": 0, "magnetic_order": "none"}, "notes_on_the_results": {"notes": ["The free electrons' plasma energy is 7.86 eV (8.0 across c and 7.6 along c). With the transitions between bands, the lowest plasmon lies at 7.81 eV, where the mean ε₁ rises through zero and ε₂, with the free electrons' part, is 1.6. By axis, the lowest plasmons are: 7.82 eV across c and 7.79 eV along c.", "Up to 8 eV, the mean ε₂ of the transitions between bands has a local peak of 4.0 at 5.3 eV. It is already over 1 at 0.3 eV, the lowest energy that is looked at, so no onset is given. A clear window, in which it stays under 1 just above the plasmon, is looked for only where the plasmon lies under 5 eV.", "At 633 nm, depending on the polarisation, it reflects 81% across c and 83% along c, a contrast of 2 points.", "Between 0.5 and 5 eV, a small sphere of it in water absorbs with its most prominent peak at 4.02 eV, where its cross-section for each volume is 255 μm² per μm³ and ε is −3.5 + 1.7i. The sphere's plasmon needs ε₁ near −3.5 and a small ε₂."]}, "run_times": {"this_property": ["r²SCAN single point with independent-particle optics (12 atoms, 400 k-points, 153 bands, k·p interpolation between the k-points): 2.6 min on 4 vCPUs (Intel Xeon)."]}}